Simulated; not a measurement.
{"formula": "Pb2ZrTiO6", "space_group": "R3m", "property": "a dopant's or impurity's charge states, levels and formation energy", "of": {"defect": "Si on Zr's site"}, "series": ["Guests on Zr's site in Pb2ZrTiO6 (R3m)", "Si on Zr's site in different crystals"], "results": {"r²SCAN": {"method": {"name": "r²SCAN supercell at one k-point, searched from several starting structures in PBEsol, corrected for its size, and set against HSE06's band edges, with the energies of the states that are stable or nearly so from a larger supercell of 130 atoms", "program": "VASP 6.6.1 for the supercells and the alignment of the band edges, and our DFT code for the host's permittivities, gap in HSE06 and competing phases, with our own scripts for the search, the relaxations and the size correction", "known_error": "As it's run here, against 16 measured levels of s and p elements on a site (12 in Si or Ge), this method was 0.09 eV off on average, or 7% of the gap (34% at worst), where guessing mid-gap is 31% off. That passed our mark. It gave no value for 2 more. The tests of the method as it's run here weren't blind: the calculation, and our rules for which values count, were refined after results on those cases had been seen, though nothing was fitted to them. Formation energies were checked only for 8 interstitial 3d metals in Si, and were 0.43 eV (16%) from measured ones on average, and mostly too low.", "formation_energies": "They are VASP's, all lowered by 0.15 eV, which is our DFT code's difference from it on single points at a charge of 0, each with its own elements. That is because VASP's PAW files here are lighter."}, "values": {"host_band_gap_in_HSE06_eV": 3.88, "stable_charges": [2, 0], "further_charges_may_be_stable": true, "transition_levels": [{"charges": "+2/0", "above_valence_band_eV": 0.46, "below_conduction_band_eV": 3.42}], "formation_energy_with_fermi_level_at_valence_band_top_eV": {"+2": -0.16, "0": 0.76}, "formation_energy_with_fermi_level_in_mid_gap_eV": 0.76, "growth_for_these_energies": {"favours_the_defect": "most", "chemical_potentials_from_elements_at_0_K_eV": {"Si": -7.18, "Zr": -9.04}, "in_equilibrium_with": ["the phases into which the crystal would decompose, in its place", "solid PbO from the Materials Project", "solid Pb₂SiO₄ from the Materials Project", "solid ZrO₂ from the Materials Project"]}}, "bader_charges": {"method": "Bader's partition of r²SCAN's density in our DFT code, on VASP's structures and spins, in units of e. They are usually much smaller than formal charges.", "by_the_cell's_charge": {"+2": {"guest": 3.3, "atom_that_it_replaces": 2.64, "nearest_neighbours": [{"element": "O", "count": 4, "mean_charge": -1.52, "in_the_perfect_crystal": -1.3}]}, "0": {"guest": 3.29, "atom_that_it_replaces": 2.64, "nearest_neighbours": [{"element": "O", "count": 4, "mean_charge": -1.53, "in_the_perfect_crystal": -1.3}]}, "−2": {"guest": 2.3, "atom_that_it_replaces": 2.64, "nearest_neighbours": [{"element": "O", "count": 3, "mean_charge": -1.53, "in_the_perfect_crystal": -1.31}]}}}, "second_code": {"method": "Our DFT code repeated the stable states in r²SCAN as single points on VASP's structures and spins, with its own PAW files and its own energies of the elements. It then searched each for a lower electronic state, with the spin free and the atoms held. The structures, the band edges, any change in a larger supercell and any hydrogen-like estimate are taken from the first calculation, so those aren't checked.", "levels_above_valence_band": {"(+2/0)": {"VASP_eV": 0.46, "dft_eV": 0.48, "difference_as_percent_of_the_gap": 0.6}}, "formation_energy_from_the_elements_in_mid_gap": {"VASP_eV": 2.78, "dft_eV": 2.62, "difference_as_percent": -5.5}, "search_by_charge": {"+2": "It found no state more than 0.05 eV lower.", "0": "It found no state more than 0.05 eV lower.", "−2": "It found no state more than 0.05 eV lower."}}, "g0w0": {"method": "Our DFT code ran G₀W₀ from r²SCAN, without spin–orbit coupling, on the host's own cell, with a k-mesh of 4×4×4, and on the defect's closed shells, with the supercell's 60 sites and one k-point. A closed shell's quasiparticle gives the level with the atoms held, and our own code corrects that for the cell's size, taking its charge as a point. VASP's energy of the relaxation that follows is added where an electron leaves, and subtracted where one arrives. A level that takes several electrons at once is the mean of its steps. These levels weren't converged in the cell's size or checked against measurements, and a d or f level can depend strongly on the functional from which G₀W₀ starts.", "host's_gap_eV": 4.11, "levels": {"(+2/0)": {"r²SCAN's_level_as_percent_of_HSE06's_gap": 12, "G₀W₀'s_level_above_its_valence_band_eV": 0.42, "as_percent_of_its_gap": 10, "steps": [{"from_charge": 2, "to_charge": 1, "G₀W₀'s_level_with_the_atoms_held_eV": 2.12, "r²SCAN's_relaxation_energy_in_the_first_supercell_eV": 1.23, "further_fall_to_the_orientation_as_found_eV": -0.06, "note": "That relaxation is to the final state as relaxed again from its copy nearest the initial structure. The further fall is probably an artefact of this supercell and its k-point. It enters the level as a relaxation does, since the larger supercell's change counts from the orientation as found.", "change_in_a_larger_supercell_eV": -0.11}, {"from_charge": 0, "to_charge": 1, "G₀W₀'s_level_with_the_atoms_held_eV": -0.16, "r²SCAN's_relaxation_energy_in_the_first_supercell_eV": 0.39, "further_fall_to_the_orientation_as_found_eV": -0.06, "note": "That relaxation is to the final state as relaxed again from its copy nearest the initial structure. The further fall is probably an artefact of this supercell and its k-point. It enters the level as a relaxation does, since the larger supercell's change counts from the orientation as found.", "change_in_a_larger_supercell_eV": -0.19}]}}}}, "HSE06": {"method": {"name": "HSE06 supercell at one k-point, with the atoms relaxed from where r²SCAN left them after a search in PBEsol, and corrected for its size, with r²SCAN's changes of energy in a larger supercell of 130 atoms", "program": "Our DFT code, after the semilocal runs in VASP 6.6.1, with our own scripts for the search, the relaxations and the size correction", "known_error": "As it's run here, against 18 measured levels of s and p elements on a site (13 in Si or Ge), this method was 0.08 eV off on average, or 9% of the gap (36% at worst), and mostly too high, where guessing mid-gap is 32% off. That passed our mark. The tests of the method as it's run here weren't blind: the calculation, and our rules for which values count, were refined after results on those cases had been seen, though nothing was fitted to them."}, "values": {"host_band_gap_eV": 3.92, "stable_charges": null, "transition_levels": [{"charges": "+2/0", "above_valence_band_eV": null, "below_conduction_band_eV": null}, {"charges": "0/-2", "above_valence_band_eV": null, "below_conduction_band_eV": null}]}}, "DD-RSH-CAM": {"method": {"name": "DD-RSH-CAM supercell at one k-point, with the atoms relaxed from where r²SCAN left them after a search in PBEsol, and corrected for its size, with r²SCAN's changes of energy in a larger supercell of 130 atoms", "program": "Our DFT code, after the semilocal runs in VASP 6.6.1, with our own scripts for the search, the relaxations and the size correction", "known_error": "As it's run here, against 16 measured levels of s and p elements on a site (13 in Si or Ge), this method was 0.10 eV off on average, or 10% of the gap (42% at worst), and mostly too high, where guessing mid-gap is 31% off. That passed our mark. It gave no value for 2 more. The tests of the method as it's run here weren't blind: the calculation, and our rules for which values count, were refined after results on those cases had been seen, though nothing was fitted to them."}, "values": {"host_band_gap_eV": 4.42, "stable_charges": null, "transition_levels": [{"charges": "+2/0", "above_valence_band_eV": null, "below_conduction_band_eV": null}, {"charges": "0/-2", "above_valence_band_eV": null, "below_conduction_band_eV": null}]}}}, "formation_energy_from_the_elements_in_mid_gap": {"about": "The guest comes from its element at 0 K, and any atom that it replaces returns to its own, so no compound limits their chemical potentials. The Fermi level is in the middle of HSE06's gap, and each method has its own lowest charge there. The elements have r²SCAN's structures and magnetic orders in each method, but for weak moments and moves worth under 0.05 eV, and any change that r²SCAN found in a larger supercell is added in each. Unless it's noted otherwise, the r²SCAN and rev-vdW-DF2 values are VASP's, shifted by our DFT code's difference from it on single points in r²SCAN. The HSE06 value comes from the same code and supercells as its levels, with no dispersion forces. The rev-vdW-DF2 value comes from single points in VASP on r²SCAN's structures and spins, at each charge within 0.5 eV of the lowest in r²SCAN. HSE06's and rev-vdW-DF2's formation energies haven't been checked against measurements. HSE06's value rests on elemental Zr, and a hybrid is poorly suited to a metal with partly filled d bands.", "r²SCAN": {"program": "VASP, shifted towards our DFT code", "charge": 0, "energy_eV": 2.62}, "HSE06": {"program": "our DFT code", "charge": 0, "energy_eV": 2.49, "by_charge_with_fermi_level_at_valence_band_top_eV": {"0": 2.49}}, "rev-vdW-DF2": {"program": "VASP, shifted towards our DFT code", "charge": 0, "energy_eV": 2.6}, "agreement": {"on_the_sign": "they agree", "spread_eV": 0.13, "spread_as_percent_of_the_mean_size": 5}}, "explaining_quantities": {"about": "These are for the first supercell, and the charges that came out stable, except those whose energy is only an estimate. Each functional relaxes from the last one's structure, and stops once it's predicted to gain under 8 meV more (16 in r²SCAN, after its first step), so distances may be a few hundredths of an Å off its own minimum, or still the last one's. One k-point can split bonds that should be equal, by as much as 6% for a soft centre in a narrow gap, and so a splitting of that size doesn't show a real distortion. A guest's move off its site may be false too. Orbitals are Kohn–Sham ones at the supercell's one k-point, which misses the band edges, and count from that functional's own valence-band top with no correction for the cell's charge, so they aren't transition levels. The nearest atoms needn't all be bonded.", "host_band_edges_on_r²SCAN's_structure_with_the_mean_potentials_aligned": {"r²SCAN": {"valence_band_top_eV": 0.0, "conduction_band_bottom_eV": 2.99}, "HSE06": {"valence_band_top_eV": -0.43, "conduction_band_bottom_eV": 3.45}}, "host_static_permittivity_in_r²SCAN_principal_values": [30.0, 177.4, 177.4], "r²SCAN": {"moments_and_shares": "within VASP's atomic spheres", "nearest_atoms_of_the_replaced_atom_Å": {"O": [2.02, 2.02, 2.02, 2.19, 2.19, 2.2]}, "by_charge": {"+2": {"nearest_atoms_Å": {"O": [1.64, 1.65, 1.65, 2.94, 3.03]}, "largest_move_of_a_host_atom_Å": 0.77, "the_cell's_moment_μB": 0, "highest_filled_orbital": {"eV": -0.16, "percent_on_the_guest": 0}, "lowest_empty_orbital": {"eV": 1.17, "percent_on_the_guest": 0}}, "0": {"nearest_atoms_Å": {"O": [1.64, 1.65, 1.65, 1.67, 2.78, 2.84]}, "guest_off_its_site_Å": 0.55, "largest_move_of_a_host_atom_Å": 0.6, "the_cell's_moment_μB": 0, "highest_filled_orbital": {"eV": -0.13, "percent_on_the_guest": 0}, "lowest_empty_orbital": {"eV": 3.23, "percent_on_the_guest": 0}}, "-2": {"is_settled": false, "nearest_atoms_Å": {"O": [1.66, 1.66, 1.67, 2.96, 2.98], "Pb": [2.73]}, "guest_off_its_site_Å": 0.77, "largest_move_of_a_host_atom_Å": 0.94, "the_cell's_moment_μB": 0, "highest_filled_orbital": {"eV": 1.71}, "lowest_empty_orbital": {"eV": 3.19, "percent_on_the_guest": 0}}}}, "HSE06": {"moments_and_shares": "Hirshfeld's and Voronoi's, in our DFT code", "nearest_atoms_of_the_replaced_atom_Å": {"O": [2.0, 2.01, 2.01, 2.21, 2.21, 2.22]}, "by_charge": {"+2": {"is_settled": false, "nearest_atoms_Å": {"O": [1.64, 1.64, 1.65, 3.02, 3.11]}, "guest_off_its_site_Å": 0.7, "largest_move_of_a_host_atom_Å": 0.8, "the_cell's_moment_μB": 0, "highest_filled_orbital": {"eV": -0.19, "percent_on_the_guest": 0}, "lowest_empty_orbital": {"eV": 2.15, "percent_on_the_guest": 0}}, "0": {"is_settled": false, "nearest_atoms_Å": {"O": [1.64, 1.65, 1.65, 1.66, 2.84, 2.9]}, "guest_off_its_site_Å": 0.57, "largest_move_of_a_host_atom_Å": 0.62, "the_cell's_moment_μB": 0, "highest_filled_orbital": {"eV": -0.15, "percent_on_the_guest": 0}, "lowest_empty_orbital": {"eV": 4.22, "percent_on_the_guest": 0}}, "-2": {"is_settled": false, "nearest_atoms_Å": {"O": [1.66, 1.66, 1.67, 2.98, 3.0], "Pb": [2.69]}, "guest_off_its_site_Å": 0.77, "largest_move_of_a_host_atom_Å": 0.97, "the_cell's_moment_μB": 0, "highest_filled_orbital": {"eV": 1.76, "percent_on_the_guest": 29}, "lowest_empty_orbital": {"eV": 4.17, "percent_on_the_guest": 0}}}}, "DD-RSH-CAM": {"moments_and_shares": "Hirshfeld's and Voronoi's, in our DFT code", "nearest_atoms_of_the_replaced_atom_Å": {"O": [2.0, 2.0, 2.01, 2.22, 2.22, 2.23]}, "by_charge": {"+2": {"is_settled": false, "nearest_atoms_Å": {"O": [1.62, 3.07, 3.15]}, "guest_off_its_site_Å": 0.72, "largest_move_of_a_host_atom_Å": 0.82, "the_cell's_moment_μB": 0, "highest_filled_orbital": {"eV": -0.2, "percent_on_the_guest": 0}, "lowest_empty_orbital": {"eV": 2.76, "percent_on_the_guest": 0}}, "0": {"is_settled": false, "nearest_atoms_Å": {"O": [1.64, 1.65, 2.9, 2.95]}, "guest_off_its_site_Å": 0.6, "largest_move_of_a_host_atom_Å": 0.65, "the_cell's_moment_μB": 0, "highest_filled_orbital": {"eV": -0.11, "percent_on_the_guest": 0}, "lowest_empty_orbital": {"eV": 4.87, "percent_on_the_guest": 0}}, "-2": {"is_settled": false, "nearest_atoms_Å": {"O": [1.64, 1.65, 1.65, 3.04, 3.05], "Pb": [2.69]}, "guest_off_its_site_Å": 0.8, "largest_move_of_a_host_atom_Å": 1.02, "the_cell's_moment_μB": 0, "highest_filled_orbital": {"eV": 1.86, "percent_on_the_guest": 30}, "lowest_empty_orbital": {"eV": 4.83, "percent_on_the_guest": 0}}}}}, "structure": {"host": {"relaxed_in": "r²SCAN", "relaxed_by": "our DFT code", "cell": {"a": 5.734, "c": 14.243}, "sites": [["Pb", "3a", 0, 0, 0], ["Pb", "3a", 0, 0, 0.4975], ["Zr", "3a", 0, 0, 0.7297], ["Ti", "3a", 0, 0, 0.2297], ["O", "9b", 0.1667, 0.8333, 0.2936], ["O", "9b", 0.1768, 0.8232, 0.7988]], "starting_structure": "a calculated one from the Materials Project"}, "defect_in_r²SCAN": {"supercell_vectors_Å": [[5.734, -6.621, -4.748], [-2.867, 8.276, -4.748], [5.734, 6.621, 4.748]], "the_16_nearest_atoms_from_the_guest_by_charge_Å": {"+2": [["O", -0.25, 1.49, 0.62], ["O", 1.2, -0.9, 0.66], ["O", 0.54, 0.32, -1.52], ["O", -1.36, -0.81, 0.47], ["O", -0.78, -2.11, -1.9], ["O", -2.29, 0.32, -1.96], ["Pb", 2.72, 1.56, 0.68], ["Pb", -2.67, -1.54, -1.07], ["Pb", 2.47, -1.69, -1.37], ["Pb", -0.32, 2.97, -1.39], ["Pb", -0.69, -0.2, 3.29], ["Pb", -0.47, -0.26, -3.52], ["Pb", -3.13, 1.57, 0.93], ["Ti", 2.41, -1.87, 1.98], ["Pb", -0.43, -3.52, 0.95], ["Ti", -0.38, 3.1, 1.96]], "0": [["O", -0.29, 1.46, 0.71], ["O", 1.17, -0.94, 0.68], ["O", -1.38, -0.84, 0.36], ["O", 0.7, 0.45, -1.45], ["O", -0.41, -1.98, -1.91], ["O", -2.01, 0.7, -1.87], ["Pb", -0.28, 2.97, -1.29], ["Pb", 2.53, -1.65, -1.31], ["Pb", 2.77, 1.58, 0.93], ["Pb", -0.44, -3.24, 0.98], ["Pb", -0.63, -0.22, 3.38], ["Pb", -2.98, 1.45, 0.98], ["Pb", -2.76, -1.55, -1.39], ["Pb", -0.31, -0.17, -3.47], ["Ti", 2.48, -1.79, 2.06], ["Ti", -0.31, 3.17, 2.04]], "-2, not settled": [["O", 0.24, 1.62, 0.25], ["O", -1.06, -0.54, 1.17], ["O", 1.51, -0.66, 0.29], ["Pb", -1.82, -1.06, -1.74], ["O", 0.45, -1.66, -2.4], ["O", -1.16, 1.13, -2.5], ["O", 1.81, 0.98, -2.16], ["Pb", 0.38, 0.25, 3.15], ["Pb", 0.44, -3.23, 0.65], ["Pb", -2.65, 1.99, 0.6], ["Pb", 0.36, 2.98, -1.69], ["Pb", 2.75, -1.3, -1.68], ["Pb", 2.99, 1.64, 0.68], ["Ti", -2.61, -1.53, 1.8], ["O", -1.18, 2.47, 2.58], ["O", 1.6, -2.33, 2.57]]}}}, "notes": {"on all the methods": ["Charges from +2 to −2 were calculated, in a supercell of 60 atoms whose images lie 10.0 Å apart. There, at one mean-value k-point, away from Γ, VASP relaxed 84 defect structures with PBEsol, and then, with r²SCAN, the best at each charge that the defect held. A relaxation stops, often at its first step in the second functional, once it is predicted to gain under 4 meV more in the first or 8 meV in the second (16 after its first step), and that gain is counted. One that runs out of steps may have up to 50 meV left. The size correction (after Kumagai and Oba) uses a static permittivity of 30 to 177 by axis. Of the structures in PBEsol, 48 began from random distortions, at charges of +2, +1, 0 and −2, and 15 of these came to no usable end. Where PBEsol left other forms near the best there, the lowest few were relaxed in r²SCAN too. Last, one in PBEsol began from the best structure of a nearby charge. That stage, with its finds carried to nearby charges, lowered the first supercell's own state by 0.50 eV at +2, 0.40 eV at +1, 0.12 eV at 0 and 0.32 eV at −2. Since the first supercell's size can decide between close structures, two more of them, at a charge of +2, were relaxed in r²SCAN in a larger one too. No clearly lower state came of that.", "At a charge of −2 at least one starting structure didn't settle, or moved atoms too far out for this cell, and is left out.", "An electron that might trap itself beside it wasn't sought.", "This Si has no valence electron left to give once the defect's charge is 0, so at +2 the further holes are on the host's atoms.", "Only the nearest neighbours are listed, so longer bonds may be left out.", "Every value leaves out spin–orbit coupling, which in r²SCAN narrows the host's gap by 0.03 eV (1%).", "The host was relaxed with its symmetry kept. On a coarser k-mesh that both codes took, VASP's gap with the supercell's PAW files differs from our DFT code's in HSE06 by −0.056 eV (−1.4%), and in DD-RSH-CAM by +0.013 eV (+0.3%). The conduction-band bottom is set by our DFT code's gap, so depths below it from VASP's cells would change by as much against VASP's own.", "DD-RSH-CAM's share of exact exchange comes from the electronic permittivity in r²SCAN, and wasn't made self-consistent. Fitted to the screening in the random-phase approximation on r²SCAN's bands, its inverse range is 1.40 Å⁻¹.", "The search can still miss a lower structure. In 91 settled defects of a random sample, twelve further random starting structures at each charge that they held lowered the least energy at some Fermi level by over 0.1 eV in 11, in r²SCAN's first supercell. The median of those falls was 0.4 eV (17% of the gap), and the largest 1.9 eV. Counting unstable charges too, 27 of 424 states fell by over 0.1 eV. This record's values include no such further random structures.", "At a charge of +1, 0 and −2, the stage with random starts replaced the search's earlier state, for a gain of under 0.5 eV. That earlier state didn't go on to any larger supercell or hybrid, where it could be the lower. ", "To scale any error here, 0.1 eV is 2.6% of this crystal's gap in HSE06. The tests and other runs of ours that the methods' notes cite mostly used earlier builds of the programs."], "on r²SCAN": ["Aligned by the mean electrostatic potential, HSE06's valence-band top lies 0.43 eV below r²SCAN's, and its conduction-band bottom 0.46 eV above r²SCAN's, whose gap is 2.99 eV with the supercell's settings. Unless it is said below, a deep level stays put while those edges move, so its depth changes by that edge's shift.", "With r²SCAN, VASP also relaxed the states that are stable or nearly so in a larger supercell, of 130 atoms whose images lie 12.8 Å apart, and corrected them likewise. That changed their energies by +0.35 eV at +2, +0.24 eV at +1, +0.07 eV at +1 with the hole trapped, +0.05 eV at 0 and −0.22 eV at −2. The results include those changes, while the structures are the first cell's. Any other charge takes the change of the nearest one that was repeated without a trapped carrier. Counting from the valence-band top, the first cell alone gave (+2/0) at 0.61 eV. A still larger cell might move (+2/0) by up to as much again, either way.", "The level (+2/0) takes more than one electron at once (negative U), and there the charge +1 lies 0.15 eV higher with its hole self-trapped (and its self-interaction taken out).", "At a charge of 0, it has 4 O at 1.64 to 1.67 Å, where Zr had 6 O at 2.01 to 2.21 Å (of which 2 O are now 2.78 to 2.84 Å away), and lies 0.6 Å off the site. At a charge of +2, it has 4 O at 1.64 Å, where Zr had 6 O at 2.01 to 2.21 Å (of which 2 O are now 2.94 to 3.03 Å away), and lies 0.7 Å off the site, and one Pb atom has moved 0.8 Å towards the defect's site. At a charge of −2, it has 3 O at 1.66 Å, where Zr had 6 O at 2.01 to 2.21 Å (of which 3 O are now 2.97 Å away), and lies 0.8 Å off the site, and one Pb atom has moved 0.9 Å towards the defect's site.", "These energies put the crystal 31 meV per atom above its competing phases of other formulas, so it is taken as level with them, which narrows the chemical potentials' range or fixes them.", "The following capture's numbers are only for information, and aren't settled, since one of its two states is never stable. At a charge of +1 the defect can capture an electron from the conduction-band bottom, which frees 3.57 eV. The atoms then move, by 6.8 amu^½ Å in mass-weighted distance, and give 1.01 eV to phonons, so the emission peaks at 2.56 eV. That relaxation includes its change of +0.17 eV from the first supercell to the larger one in r²SCAN. Of the first supercell's 0.84 eV, 0.28 eV is the correction for the cell's size, mostly for the ions' polarisation beyond it. The motion and its forces are only those within the cell. By the forces that set off that motion, the phonons' mean energy is 52 meV, and so the Huang–Rhys factor is 20. That makes the band 0.54 eV wide at half its height in the cold, and 0.62 eV at 300 K. The two states' parabolas cross 1.6 eV up, which is the classical barrier to capture without light. Any error in HSE06's gap passes into these energies. The two charges' structures weren't found in matching places and orientations, and copies that are alike in the crystal can differ in energy in this supercell at its one k-point. So the final state was relaxed again from its copy nearest the initial structure, and ended 0.14 eV higher. The forces lead towards that copy, so the relaxation and distance above are to it. This capture is at the level (+1/0), 0.31 eV above the valence-band top and 3.57 eV below the conduction-band bottom. That isn't among the levels above, since the state at a charge of +1 misses being stable by 0.15 eV where it comes nearest. In that state the hole traps itself. 27% of its orbital is on one Pb, with 38% in all on two O nearby. The Pb's 4 bonds to O, of 2.42 to 2.63 Å, change by between −0.23 and +0.61 Å. The Pb moves 0.37 Å relative to those neighbours. A bond forms between one O and one Si, which close from 2.78 to 1.67 Å. A bond breaks between one O and one Si, which part from 1.67 to 2.81 Å.", "These further numbers aren't settled. With a calculated band mass of 0.67 free-electron masses, a hydrogen-like model would bind the hole at a charge of −1 by under 0.01 eV.", "At a charge of −2, but for the move of the conduction-band bottom to HSE06's, electrons are bound hardly more deeply than in the perfect crystal, if at all, and may lie on the host. So that charge isn't counted. Whether a charge more negative than 0 is stable isn't known, since that turns on an energy that this method can't give.", "These numbers aren't settled, and are only for information. With the Fermi level at the valence-band top, the formation energy came out at 8.30 eV at a charge of −2. Counted from the valence-band top, the runs put the level (0/−2) at 3.77 eV.", "With the Fermi level at the valence-band top, the formation energy is 0.45 eV at a charge of +1. By these runs that charge is never stable.", "O₂ is taken as no richer than at 1000 K and 1 bar, and all else is at 0 K. With the Fermi level less than 0.08 eV above the valence-band top its energy is below zero, so it would form until it had pushed the Fermi level back.", "In such a compound of Pb and Ti, HSE06's gap may be too wide as well as too narrow, and the levels' depths err with it. The edges' error also passes into the formation energies of charged states, and of those with a shallow or localised carrier.", "The chemical potentials rest on energies at 0 K in r²SCAN, by our DFT code, of the elements, the host and any competing phases, each relaxed within its symmetry and searched for lower magnetic states in small cells. Those phases were picked from lists of known and predicted crystals by earlier calculations and learned potentials' estimates, so one may have been missed. Unmeasured cells that seem to be only the host with a little of the guest weren't counted.", "The formation energy depends only on the difference between the two chemical potentials, and other pairs may give the same.", "Between the charges +2 and 0 this Si's Bader charge changes by only 0.01 e, so the carriers that make that difference probably lie mostly on the host's atoms."], "on HSE06": ["Our DFT code then relaxed the perfect cell and five of the defect's structures in HSE06, on the same lattice. The perfect cell's atoms moved by up to 0.04 Å, which gained 0.07 eV, and the defect's structures were given the same moves beforehand. The valence-band top and the gap of 3.92 eV are HSE06's by our DFT code for the crystal's own cell, whose atoms were relaxed likewise, but on a k-mesh and with its symmetry kept. That widened the gap by 0.04 eV.", "The study in r²SCAN has these doubts. At a charge of −2, but for the move of the conduction-band bottom to HSE06's, electrons are bound hardly more deeply than in the perfect crystal, if at all, and may lie on the host. So that charge isn't counted. Whether a charge more negative than 0 is stable isn't known, since that turns on an energy that this method can't give. The hybrid started only from its structures, so a level beside a charge of −2 isn't settled here either.", "At each structure's end our DFT code searched for a lower electronic state, with the net spin free. The atoms were held in that search, so it can miss a state that is lower only once they have moved. For the states that count it found none more than 0.03 eV lower.", "With r²SCAN, VASP also relaxed the states that are stable or nearly so in a larger supercell, of 130 atoms whose images lie 12.8 Å apart, and corrected them likewise. That changed their energies by +0.35 eV at +2, +0.07 eV at +1, +0.05 eV at 0 and −0.22 eV at −2. HSE06 wasn't run in that cell, and its energies at those charges are given the same changes. A still larger cell might move a level by up to as much again, either way. Any other charge takes the change of the nearest one that was repeated without a trapped carrier. Where its own hole is spread and not trapped, that state takes the change of the one without it.", "As the Fermi level rises through the gap, the defect's charge seems to go from +2 to 0, then −2. (+2/0) isn't settled, and came out 0.48 eV above the valence-band top and 3.44 eV below the conduction-band bottom. It takes more than one electron at once (negative U), and there the charge +1 lies 0.21 eV higher. (0/−2) isn't settled: at a charge of −1, its hole might trap itself in so polar a crystal, and no distortion that would trap it was calculated. Whatever that state's energy, the charges 0 and −2 cross 3.83 eV above the valence-band top and 0.09 eV below the conduction-band bottom. The charge of 0 may not be stable at all, since the state at a charge of −1 may lie lower.", "Counting from the valence-band top, the study from r²SCAN's energies, in HSE06's gap of 3.88 eV on r²SCAN's structure, has (+2/0) at 0.46 eV; (0/−2) unsettled at 3.77 eV. Not all of that study's levels are settled.", "At a charge of 0, it has 4 O at 1.65 Å, where Zr had 6 O at 2.00 to 2.23 Å (of which 2 O are now 2.84 to 2.90 Å away), and lies 0.6 Å off the site. At a charge of +2, it has 4 O at 1.64 Å, where Zr had 6 O at 2.00 to 2.23 Å (of which 2 O are now 3.02 to 3.11 Å away), and lies 0.7 Å off the site, and one Pb atom has moved 0.8 Å towards the defect's site. At a charge of −2, it has 3 O at 1.66 Å, where Zr had 6 O at 2.00 to 2.23 Å (of which 3 O are now 2.98 to 3.04 Å away), and lies 0.8 Å off the site, and one Pb atom has moved 1.0 Å towards the defect's site.", "The defect's own relaxation in HSE06 gained 0.10 eV at +2, 0.11 eV at +1, 0.07 eV at 0 and 0.07 eV at −2.", "The following capture's numbers are only for information, and aren't settled, since one of its two states isn't counted as stable. At a charge of +2 the defect can capture an electron from the conduction-band bottom, which frees 3.23 eV. Its luminescence isn't settled, since the larger supercell changed its two charges' energies unequally, and gave no relaxation energy that applies to it, so these numbers are only for information. Of that relaxation, 0.30 eV is the correction for the cell's size, mostly for the ions' polarisation beyond it. The motion and its forces are only those within the cell. By the forces that set off that motion, the phonons' mean energy is 59 meV, and so the Huang–Rhys factor is 23. That makes the band 0.66 eV wide at half its height in the cold, and 0.73 eV at 300 K. The two states' parabolas cross 0.68 eV up, which is the classical barrier to capture without light. Any error in HSE06's gap passes into these energies. The two charges' structures weren't found in matching places and orientations, and copies that are alike in the crystal can differ in energy in this supercell at its one k-point. So the final state was relaxed again from its copy nearest the initial structure, and ended 0.07 eV lower. The forces lead towards that copy, so the relaxation and distance above are to it. This capture is at the level (+2/+1), 0.69 eV above the valence-band top and 3.23 eV below the conduction-band bottom. That isn't among the levels above, since the state at a charge of +1 misses being stable by 0.21 eV where it comes nearest. In that state, with one unpaired electron and 63% of the atoms' spin on one Pb and two O, it has 4 O at 1.65 Å, where Zr had 6 O at 2.00 to 2.23 Å (of which 2 O are now 2.92 to 2.95 Å away), and lies 0.6 Å off the site.", "In such a compound of Pb and Ti, HSE06's gap may be too wide as well as too narrow, and the levels' depths err with it."], "on DD-RSH-CAM": ["Our DFT code then relaxed the perfect cell and five of the defect's structures in DD-RSH-CAM, on the same lattice. The perfect cell's atoms moved by up to 0.06 Å, which gained 0.17 eV, and the defect's structures were given the same moves beforehand. The valence-band top and the gap of 4.42 eV are DD-RSH-CAM's by our DFT code for the crystal's own cell, whose atoms were relaxed likewise, but on a k-mesh and with its symmetry kept. That widened the gap by 0.05 eV. DD-RSH-CAM's share of exact exchange falls from 100% at short range to 16% at long range, which is the inverse of the crystal's electronic permittivity, and is half way between at 0.3 Å. Where a band edge is made of d levels whose shell isn't full, DD-RSH-CAM's gap can be far too wide: by 1 to 3 eV in the monoxides from MnO to NiO (Liu et al., 2020, J. Phys.: Condens. Matter 32, 015502). In our tests it is 0.7 eV too wide in TiO₂, whose shell is empty, and in LiCoO₂, whose cobalt has no moment, it is 6.5 eV where HSE06 gives 4.2.", "The study in r²SCAN has these doubts. At a charge of −2, but for the move of the conduction-band bottom to HSE06's, electrons are bound hardly more deeply than in the perfect crystal, if at all, and may lie on the host. So that charge isn't counted. Whether a charge more negative than 0 is stable isn't known, since that turns on an energy that this method can't give. The hybrid started only from its structures, so a level beside a charge of −2 isn't settled here either.", "At each structure's end our DFT code searched for a lower electronic state, with the net spin free. The atoms were held in that search, so it can miss a state that is lower only once they have moved. For the states that count it found none more than 0.03 eV lower.", "With r²SCAN, VASP also relaxed the states that are stable or nearly so in a larger supercell, of 130 atoms whose images lie 12.8 Å apart, and corrected them likewise. That changed their energies by +0.35 eV at +2, +0.07 eV at +1, +0.05 eV at 0 and −0.22 eV at −2. DD-RSH-CAM wasn't run in that cell, and its energies at those charges are given the same changes. A still larger cell might move a level by up to as much again, either way. Any other charge takes the change of the nearest one that was repeated without a trapped carrier. Where its own hole is spread and not trapped, that state takes the change of the one without it.", "As the Fermi level rises through the gap, the defect's charge seems to go from +2 to 0, then −2. (+2/0) isn't settled, and came out 0.79 eV above the valence-band top and 3.62 eV below the conduction-band bottom. It takes more than one electron at once (negative U), and there the charge +1 lies 0.21 eV higher. (0/−2) isn't settled: at a charge of −1, its hole might trap itself in so polar a crystal, and no distortion that would trap it was calculated. Whatever that state's energy, the charges 0 and −2 cross 4.12 eV above the valence-band top and 0.29 eV below the conduction-band bottom. The charge of 0 may not be stable at all, since the state at a charge of −1 may lie lower.", "Counting from the valence-band top, the study from r²SCAN's energies, in HSE06's gap of 3.9 eV, has (+2/0) at 0.46 eV; (0/−2) unsettled at 3.77 eV. That puts (+2/0) 3.42 eV below HSE06's conduction-band bottom. Not all of that study's levels are settled.", "At a charge of 0, it has 4 O at 1.64 Å, where Zr had 6 O at 1.99 to 2.24 Å (of which 2 O are now 2.90 to 2.95 Å away), and lies 0.6 Å off the site. At a charge of −2, it has 3 O at 1.65 Å, where Zr had 6 O at 1.99 to 2.24 Å (of which 3 O are now 3.04 to 3.10 Å away), and lies 0.8 Å off the site, and one Pb atom has moved 1.0 Å towards the defect's site.", "The defect's own relaxation in DD-RSH-CAM gained 0.25 eV at +2, 0.25 eV at +1, 0.18 eV at 0 and 0.15 eV at −2.", "The following capture's numbers are only for information, and aren't settled, since one of its two states isn't counted as stable. At a charge of +2 the defect can capture an electron from the conduction-band bottom, which frees 3.41 eV. Its luminescence isn't settled, since the larger supercell changed its two charges' energies unequally, and gave no relaxation energy that applies to it, so these numbers are only for information. The atoms then move, by 5.7 amu^½ Å in mass-weighted distance, and give 1.44 eV to phonons, so the emission peaks at 1.97 eV. Of that relaxation, 0.32 eV is the correction for the cell's size, mostly for the ions' polarisation beyond it. The motion and its forces are only those within the cell. By the forces that set off that motion, the phonons' mean energy is 60 meV, and so the Huang–Rhys factor is 24. That makes the band 0.69 eV wide at half its height in the cold, and 0.77 eV at 300 K. The two states' parabolas cross 0.67 eV up, which is the classical barrier to capture without light. Any error in DD-RSH-CAM's gap passes into these energies. The two charges' structures weren't found in matching places and orientations, and copies that are alike in the crystal can differ in energy in this supercell at its one k-point. So the final state was relaxed again from its copy nearest the initial structure, and ended 0.10 eV lower. The forces lead towards that copy, so the relaxation and distance above are to it. This capture is at the level (+2/+1), 1.01 eV above the valence-band top and 3.41 eV below the conduction-band bottom. That isn't among the levels above, since the state at a charge of +1 misses being stable by 0.21 eV where it comes nearest. In that state, with one unpaired electron and 70% of the atoms' spin on one Pb and two O, it has 4 O at 1.64 Å, where Zr had 6 O at 1.99 to 2.24 Å (of which 2 O are now 3.00 Å away), and lies 0.7 Å off the site, and 2 O atoms have moved 0.6 to 0.7 Å towards the defect's site."]}, "run_times": ["HSE06 single point, with a search for lower states, in our DFT code, 2 runs (60 atoms): 232 to 276 s each on 8 vCPUs (AMD EPYC).", "HSE06 relaxation, with a search for lower states, in our DFT code, 7 runs (60 atoms): 218 to 3,112 s each on 8 vCPUs (AMD EPYC, Intel Xeon).", "HSE06 band edges of the host in our DFT code (10 atoms): 26 s on 16 vCPUs (AMD EPYC).", "HSE06 relaxation of the host's own cell in our DFT code (10 atoms): 149 s on 8 vCPUs (Intel Xeon).", "HSE06 band edges of the host in our DFT code (10 atoms): 80 s on 8 vCPUs (Intel Xeon).", "DD-RSH-CAM single point, with a search for lower states, in our DFT code, 2 runs (60 atoms): 562 to 607 s each on 8 vCPUs (AMD EPYC).", "DD-RSH-CAM relaxation, with a search for lower states, in our DFT code, 8 runs (60 atoms): 348 to 2,657 s each on 8 vCPUs (AMD EPYC, Intel Xeon).", "DD-RSH-CAM band edges of the host in our DFT code (10 atoms): 46 s on 16 vCPUs (AMD EPYC).", "DD-RSH-CAM relaxation of the host's own cell in our DFT code (10 atoms): 126 s on 8 vCPUs (AMD EPYC).", "DD-RSH-CAM band edges of the host in our DFT code (10 atoms): 94 s on 8 vCPUs (AMD EPYC).", "HSE06 single point of a reference in our DFT code, 2 runs (2 atoms): 11 to 41 s each on 8 vCPUs (AMD EPYC).", "r²SCAN single point, with a search for lower states, in our DFT code, 4 runs (60 atoms): 42 to 142 s each on 8 vCPUs (AMD EPYC, Intel Xeon).", "r²SCAN single point of a reference in our DFT code, 2 runs (2 atoms): 3 to 8 s each on 8 vCPUs (AMD EPYC).", "G₀W₀ of the host in our DFT code (10 atoms): 34 s on 16 vCPUs (Intel Xeon).", "G₀W₀ of a doped supercell in our DFT code, 2 runs (60 atoms): 61 to 246 s each on 16 vCPUs (AMD EPYC)."]}